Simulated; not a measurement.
{"formula": "RbAu(SeO4)2", "space_group": "C2/m", "property": "dielectric response", "method": {"name": "r²SCAN perturbation theory, at 0 K", "program": "dft", "known_error": "In our tests against measurements, in r²SCAN, electronic permittivities under 5, in transition metals' compounds, were typically 10% off (4 crystals), and static ones under 20 were 4% off (85, mostly measured at room temperature)."}, "notes": ["The indices and the reflectance, at normal incidence, hold well below the gap and above the vibrations, and the polarisability is by Clausius and Mossotti's relation. A single permittivity is a mean over directions, and the single index and the reflectance follow from the mean electronic permittivity. The principal indices are listed lowest first, and the birefringence is their spread.", "Tensors have x along a and y in the plane of a and b, and a Born tensor is that of the atom at its site's listed position, with a row for each direction of the field. An element's sites are numbered in the structure's order.", "The listed frequencies are harmonic, at Γ and transverse, with each degenerate set given once. Stability away from Γ wasn't calculated.", "The values leave out spin–orbit coupling.", "The remaining notes are on the crystal's structure and ground state.", "In our tests on compounds of Rh, Ir, Pd, Pt or Au with oxygen or a halogen, the gap in r²SCAN was typically 30 to 50% narrower than HSE06's, which may itself be too wide."], "values": {"static_permittivity": 6.51, "electronic_permittivity": 3.31, "ionic_permittivity": 3.2, "refractive_index": 1.82, "principal_refractive_indices": [1.583, 1.825, 2.022], "birefringence": 0.438, "reflectance_below_the_gap": 0.084, "electronic_polarisability_Å3_per_formula_unit": 19.7, "static_permittivity_tensor": [[6.52, 0, 0.29], [0, 8.69, 0], [0.29, 0, 4.32]], "electronic_permittivity_tensor": [[3.1, 0, 0.37], [0, 4.09, 0], [0.37, 0, 2.74]], "born_charges_e": [{"site": "Rb", "mean": 1.38, "tensor": [[1.14, 0, 0.03], [0, 1.26, 0], [0.03, 0, 1.74]]}, {"site": "Au", "mean": 2.22, "tensor": [[1.5, 0, 1.14], [0, 3.7, 0], [0.41, 0, 1.45]]}, {"site": "Se", "mean": 3.72, "tensor": [[3.81, 0, -0.69], [0, 5.35, 0], [0.61, 0, 2.02]]}, {"site": "O1", "mean": -1.2, "tensor": [[-1.26, 0, 0.53], [0, -1.24, 0], [0.09, 0, -1.08]]}, {"site": "O2", "mean": -1.29, "tensor": [[-1.42, 0, -0.3], [0, -1.3, 0], [-0.45, 0, -1.14]]}, {"site": "O3", "mean": -1.52, "tensor": [[-1.22, 0.84, -0.06], [1.17, -2.64, 0.53], [-0.23, 0.47, -0.69]]}], "infrared_active_frequencies_cm-1": [52, 69, 69, 107, 149, 152, 166, 251, 266, 313, 340, 345, 514, 583, 669, 751, 917, 974], "permittivity_that_each_adds": [0.61, 0.2, 0.05, 0.38, 0.22, 0.11, 0.02, 0.05, 0.09, 0.0, 0.24, 0.52, 0.01, 0.03, 0.48, 0.11, 0.04, 0.04], "other_optical_frequencies_cm-1": [56, 90, 138, 144, 186, 242, 289, 370, 379, 463, 536, 732, 788, 923, 975], "highest_polar_longitudinal_frequency_cm-1": 995}, "structure": {"cell": {"a": 10.772, "b": 5.27, "c": 7.485, "beta": 116.6}, "sites": [["Rb", "2a", 0, 0, 0], ["Au", "2d", 0, 0.5, 0.5], ["Se", "4i", 0.1991, 0, 0.6552], ["O", "4i", 0.1739, 0, 0.4264], ["O", "4i", 0.3557, 0, 0.8302], ["O", "8j", 0.117, 0.2486, 0.7062]], "relaxed_in": "r²SCAN", "starting_structure": "a measured one from the Crystallography Open Database"}, "ground_state": {"method": "r²SCAN", "program": "dft", "energy_above_hull_meV_per_atom": 0, "magnetic_order": "none"}, "notes_on_the_results": {"notes": ["Of the 3.20 that the ions add to the mean permittivity, 0.61 comes from the vibration at 52 cm⁻¹ (kinetic energy 84% Rb), 0.52 from that at 345 cm⁻¹ (57% O and 39% Se) and 0.48 from that at 669 cm⁻¹ (89% O and 10% Se). The polar vibrations' mean frequency, weighted by what each adds and taken over inverse squares, is 98 cm⁻¹.", "The lowest optical vibration's kinetic energy is 84% Rb, and the highest one's 76% O and 24% Se.", "The structure's symmetry forbids piezoelectricity."]}, "run_times": {"this_property": ["r²SCAN DFPT Γ-point phonons, permittivity and Born charges with their ground state (12 atoms, 100 k-points, further k-points of its own for the field's response): 33 s on 16 vCPUs (AMD EPYC)."]}}